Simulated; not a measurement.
{"formula": "ZrOSe", "space_group": "P4/nmm", "property": "relaxed structure and formation energy", "method": {"name": "r²SCAN", "program": "dft", "known_error": "On oxides and halides in our tests, it missed measured formation enthalpies by 0.07 eV per atom and volumes by 1% on average. Its competing phases and elements may have used any of our builds. Put on one zero, their energies agreed within 0.13 meV per atom in nine of ten, but about one magnetic run in fifty ended in another state."}, "notes": ["A learned potential took the relaxation's first steps, and DFT finished it. No distortion of lower symmetry was looked for, except any that an order of spins or orbitals brings, so the crystal may be unstable against one.", "The hull is built from a list of measured and predicted phases of these elements, in the same method. Most of those were relaxed by a learned potential and then loosely by DFT, which in a few left the potential's cell as it was.", "In our tests the cohesive energies of 22 transition metals missed by 0.4 eV per atom on average, and a compound carries its elements' errors in proportion.", "The formation energy is relative to ω-Zr (lower in r²SCAN than its usual form), O₂ molecules and trigonal Se.", "The relaxed crystal is itself among the listed phases, one from the Materials Project."], "structure": {"origin_choice": 2, "cell": {"a": 3.673, "c": 6.682}, "sites": [["Zr", "2c", 0.25, 0.25, 0.1837], ["O", "2a", 0.75, 0.25, 0], ["Se", "2c", 0.25, 0.25, 0.6311]], "relaxed_in": "r²SCAN", "before_relaxation": {"source": "a calculated one from the Alexandria database", "space_group": "P4/nmm", "origin_choice": 2, "cell": {"a": 3.707, "c": 6.694}, "sites": [["Zr", "2c", 0.25, 0.25, 0.1855], ["O", "2a", 0.75, 0.25, 0], ["Se", "2c", 0.25, 0.25, 0.628]]}}, "values": {"formation_energy_eV_per_atom": -2.601, "energy_above_hull_meV_per_atom": 58, "cohesive_energy_eV_per_atom": 6.29, "band_gap_eV": 1.01, "gap_is_direct": true, "least_direct_gap_eV": 1.01, "density_g_per_cm3": 6.86, "volume_Å3_per_atom": 15.02, "magnetic_order": "none", "dimensions_of_bonding": 3, "is_polar": false, "nearest_neighbours_Å": {"Zr–O": 2.21, "Zr–Se": 2.88}, "neighbours": {"Zr": "4 O at 2.21 Å and 5 Se (4 at 2.88 and 1 at 2.99 Å) [1 more Se at 3.69 Å]", "O": "4 Zr at 2.21 Å", "Se": "5 Zr (4 at 2.88 and 1 at 2.99 Å) and 4 Se at 3.13 Å"}, "shortest_distances_of_other_pairs_Å": {"Zr–Zr": 3.57}, "lowest_mixture_of_other_formulas": [{"formula": "ZrO2", "space_group": "P2_1/c", "share_of_atoms": 0.5, "formation_energy_eV_per_atom": -3.742, "structure_is_from": "the Materials Project"}, {"formula": "ZrSe2", "space_group": "P-3m1", "share_of_atoms": 0.5, "formation_energy_eV_per_atom": -1.577, "structure_is_from": "the Materials Project"}], "energy_above_that_mixture_meV_per_atom": 58}, "notes_on_the_results": {"notes": ["Through its 4 O and 5 Se, Zr shares faces with 4 Zr, edges with 8 Zr, and corners with 4 Zr.", "Another structure of this formula, one from the Materials Project in space group P2_13, lies 25 meV per atom below the crystal. That structure has a formation energy of −2.626 eV per atom and 16.6 Å³ per atom, and is listed with 12 atoms in its primitive cell. On its own mesh of k-points, that structure's gap is 2.4 eV in r²SCAN.", "No moments survive from a start with parallel spins.", "The band gap is direct, at Γ.", "At its size, the gap in r²SCAN is typically 20 to 40% too narrow, by our tests, and can be under half the real one."]}, "run_times": {"relaxation_and_ground_state": ["The learned potential PET-MAD, first guess at the structure, which DFT may not use (6 atoms): 11 s on 4 vCPUs (AMD EPYC).", "r²SCAN single point, 2 runs (6 atoms): 7 s (100 k-points, spin-polarised) and 7 s (392 k-points) on 4 vCPUs (AMD EPYC).", "r²SCAN relaxation (6 atoms, 100 k-points, 6 steps): 10 s on 4 vCPUs (AMD EPYC).", "r²SCAN single point with band energies, 2 runs (6 atoms, 100 k-points): 4 s (bands at 3 k-points) and 7 s (bands at 72 k-points) on 4 vCPUs (AMD EPYC).", "Together these used 3.1 vCPU-minutes."]}}